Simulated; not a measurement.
{"formula": "WRu2Ir", "space_group": "Cmcm", "property": "Mössbauer parameters", "of": {"nucleus": "99Ru"}, "method": {"name": "r²SCAN", "program": "dft", "known_error": "In our tests its isomer shifts missed 11 measured ones by 0.06 mm/s on average, of a range of 1.9."}, "notes": ["The parameters are for atoms at rest. Velocities are for the γ ray of 89.4 keV. The coupling is eQVzz, for the excited level's tabulated quadrupole moment Q of +231 mb (Stone, IAEA, INDC(NDS)-0833, 2021).", "The isomer shift is against Ru metal, from the density at the nucleus by a straight line that is fitted to the measured shifts of 11 sites. Four of those are complex ions, which we calculated in salts of our own choice. We haven't compared this nucleus's calculated couplings with measured ones.", "Spin–orbit coupling is left out, which can move the gradients at and beside W and Ir. In our tests it moved some heavy elements' by next to nothing, and Bi's in Bi₂Se₃ by over half."], "caution": "The crystal's structure or ground state is in some doubt; see the notes after the results.", "structure": {"cell": {"a": 5.489, "b": 9.465, "c": 4.357}, "sites": [["W", "4c", 0, 0.1644, 0.25], ["Ru", "8g", 0.2488, 0.9183, 0.25], ["Ir", "4c", 0, 0.6662, 0.25]], "relaxed_in": "r²SCAN", "starting_structure": "a guess, made by putting other elements into another crystal's structure, and relaxing or resizing it with learned potentials"}, "values": {"sites": {"Ru": {"isomer_shift_mm_per_s": -0.02, "quadrupole_coupling_mm_per_s": -0.32, "Vzz_1e21_V_per_m2": -4.11, "asymmetry": 0.03, "Vzz_axis": "along c"}}}, "ground_state": {"method": "r²SCAN", "program": "dft", "energy_above_hull_meV_per_atom": 0, "magnetic_order": "none"}, "notes_on_the_results": {"notes": ["By Löwdin's projections, Ru's d orbitals hold 7.24 electrons, and dxy + dx²−y² − (dxz + dyz)/2 − dz² is −0.01, with z along the axis of Vzz. These counts move charge from anions to cations, so they compare only between sites with like neighbours, and to about 0.03 electron. A positive imbalance makes Vzz more positive, but uneven p orbitals, which aren't counted, often outweigh it.", "The remaining notes are on the crystal's structure and ground state.", "Learned potentials relaxed some other structures of this formula and put them higher, and DFT didn't calculate them, so one may still be lower."]}, "run_times": {"this_property": ["r²SCAN single point with electric field gradients, 2 runs (8 atoms): 18 s (1,728 k-points) and 26 s (3,744 k-points) on 16 vCPUs (AMD EPYC).", "r²SCAN single point (8 atoms, 864 k-points): 38 s on 4 vCPUs (AMD EPYC).", "Together these used 14 vCPU-minutes."]}}